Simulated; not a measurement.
{"formula": "Sc2(SeO4)3", "space_group": "P2_1/c", "property": "refractive index and optical absorption", "method": {"name": "r²SCAN by independent particles, moved to HSE06's gap, without excitons, local fields, phonons or spin–orbit coupling", "program": "dft", "known_error": "In our tests on 54 crystals with direct gaps over 1.2 eV, it missed the refractive index measured below the gap by 3% on average, while Abbe numbers were about a quarter too high, and absorption near the edge was often only half the measured."}, "notes": ["The onsets share the error of HSE06's gap. In our tests on 19 crystals other than halides to which it gave over 6 eV, HSE06 missed the measured gap, mostly an edge of absorption, by 0.65 eV on average, and was usually too narrow.", "The remaining notes are on the crystal's structure and ground state.", "The gap in r²SCAN is typically 20 to 30% too narrow, by our tests."], "values": {"refractive_index_at_long_wavelengths": 1.7, "electronic_permittivity": 2.89, "refractive_index_at_589_nm": 1.72, "birefringence_at_long_wavelengths": 0.004, "birefringence_at_589_nm": 0.004, "abbe_number": 47, "onset_of_direct_absorption_at_1_per_μm_eV": 6.33, "onset_above_band_gap_eV": 0.21, "onset_of_direct_absorption_at_10_per_μm_eV": 6.72, "direct_absorption_at_589_nm_per_μm": 0, "efficiency_of_an_ideal_solar_cell_0.5_μm_thick_by_direct_absorption_percent": 0.0}, "structure": {"cell": {"a": 8.913, "b": 9.224, "c": 15.2, "beta": 124.86}, "sites": [["Sc", "4e", 0.1315, 0.0318, 0.3844], ["Sc", "4e", 0.3691, 0.0335, 0.1175], ["Se", "4e", 0.0416, 0.7472, 0.5068], ["Se", "4e", 0.2453, 0.1229, 0.849], ["Se", "4e", 0.4672, 0.6167, 0.8569], ["O", "4e", 0.0158, 0.625, 0.9246], ["O", "4e", 0.0351, 0.6875, 0.1049], ["O", "4e", 0.0584, 0.0262, 0.777], ["O", "4e", 0.1239, 0.1312, 0.0645], ["O", "4e", 0.2024, 0.2034, 0.3262], ["O", "4e", 0.2382, 0.6676, 0.5565], ["O", "4e", 0.3212, 0.0772, 0.5459], ["O", "4e", 0.3337, 0.6064, 0.8987], ["O", "4e", 0.3396, 0.0895, 0.9759], ["O", "4e", 0.388, 0.0817, 0.8182], ["O", "4e", 0.3953, 0.0002, 0.2601], ["O", "4e", 0.4635, 0.7194, 0.3149]], "relaxed_in": "r²SCAN", "starting_structure": "a measured one from the Crystallography Open Database"}, "ground_state": {"method": "r²SCAN", "program": "dft", "energy_above_hull_meV_per_atom": 0, "magnetic_order": "none"}, "notes_on_the_results": {"notes": ["Every transition is moved up by 1.45 eV, which makes the least direct gap 6.12 eV, as in HSE06. That is also its band gap.", "The transition across r²SCAN's least direct gap, at Γ, is weak: its Kane energy 2|p|²/m is 0.01 eV, as a mean over polarisations. The first transition at that point whose mean Kane energy is 1 eV or more lies 1.18 eV higher.", "The polarisations' onsets lie close together: their spread, from where one reaches 1 per μm to where all do, is 0.05 eV.", "Up to 13 eV, the mean ε₂, smoothed by 0.1 eV, has peaks of 4.4 at 7.8 eV and 3.5 at 11.6 eV."]}, "run_times": {"this_property": ["HSE06 single point with band energies (68 atoms, 6 k-points, bands at 6 k-points): 63 s on 32 vCPUs (AMD EPYC).", "r²SCAN single point with independent-particle optics (68 atoms, 24 k-points, 12-point k-mesh for the optics, 537 bands, k·p interpolation between the k-points): 99 s on 16 vCPUs (AMD EPYC).", "r²SCAN single point with independent-particle optics (68 atoms, 24 k-points, 1 k-point for the optics, 172 empty bands): 62 s on 16 vCPUs (AMD EPYC).", "Together these used 77 vCPU-minutes."]}}